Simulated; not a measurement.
{"formula": "LaY5Al6", "space_group": "Immm", "property": "relaxed structure and formation energy", "method": {"name": "r²SCAN", "program": "dft", "known_error": "On alloys and other crystals with few anions or none in our tests, it missed measured formation enthalpies by 0.05 eV per atom and volumes by 1.5% on average. Its competing phases and elements may have used any of our builds. Put on one zero, their energies agreed within 0.13 meV per atom in nine of ten, but about one magnetic run in fifty ended in another state."}, "notes": ["A learned potential took the relaxation's first steps, and DFT finished it. No distortion of lower symmetry was looked for, except any that an order of spins or orbitals brings, so the crystal may be unstable against one.", "The hull is built from a list of measured and predicted phases of these elements, in the same method. Most of those were relaxed by a learned potential and then loosely by DFT, which in a few left the potential's cell as it was.", "In our tests the cohesive energies of 22 transition metals missed by 0.4 eV per atom on average, and a compound carries its elements' errors in proportion.", "The states at the Fermi level are averaged over about 0.1 eV.", "A label such as Y1 counts that element's sites, in the structure's order.", "The formation energy is relative to double hcp La, hcp Y (ferromagnetic in r²SCAN, unlike the real metal; the moments lower that metal by about 40 meV per Y atom) and fcc Al.", "Our list of phases has no other structure of this formula, so none was compared."], "values": {"formation_energy_eV_per_atom": -0.423, "energy_above_hull_meV_per_atom": 54, "cohesive_energy_eV_per_atom": 4.26, "band_gap_eV": 0.0, "states_at_fermi_level_per_eV_per_atom": 0.37, "unenhanced_sommerfeld_coefficient_mJ_per_K2_per_mol_of_atoms": 0.86, "density_g_per_cm3": 4.29, "volume_Å3_per_atom": 24.04, "magnetic_order": "none", "dimensions_of_bonding": 3, "is_polar": false, "nearest_neighbours_Å": {"Y–Al": 3.06, "La–Al": 3.24}, "neighbours": {"La": "8 Al (4 at 3.24 and 4 at 3.26 Å) and 6 Y (4 at 3.58 and 2 at 3.60 Å)", "Y1": "8 Al (4 at 3.06 and 4 at 3.17 Å), 2 La at 3.60 Å and 4 Y at 3.69 Å", "Y2": "8 Al (2 at 3.09, 2 at 3.10 and 4 at 3.11 Å) and 6 Y (2 at 3.61 and 4 at 3.69 Å)", "Y3": "8 Al (2 at 3.13, 2 at 3.16 and 4 at 3.20 Å), 2 La at 3.58 Å and 4 Y (2 at 3.61 and 2 at 3.69 Å)", "Al1": "6 Y (2 at 3.06, 2 at 3.10 and 2 at 3.16 Å), 2 La at 3.24 Å and 1 Al at 3.29 Å", "Al2": "7 Y at 3.09 to 3.20 Å and 1 La at 3.26 Å"}, "lowest_mixture_of_other_formulas": [{"formula": "YAl", "space_group": "Pbcm", "share_of_atoms": 0.833, "formation_energy_eV_per_atom": -0.479, "structure_is_by_analogy": true}, {"formula": "LaAl", "space_group": "Cmcm", "share_of_atoms": 0.167, "formation_energy_eV_per_atom": -0.466, "structure_is_from": "the Materials Project"}], "energy_above_that_mixture_meV_per_atom": 54}, "structure": {"cell": {"a": 5.166, "b": 7.207, "c": 15.497}, "sites": [["La", "2a", 0, 0, 0], ["Y", "2d", 0.5, 0, 0.5], ["Y", "4i", 0, 0, 0.3302], ["Y", "4j", 0.5, 0, 0.1599], ["Al", "4h", 0, 0.2279, 0.5], ["Al", "8l", 0, 0.2608, 0.1717]], "relaxed_in": "r²SCAN", "before_relaxation": {"source": "a calculated one from the Alexandria database", "space_group": "Immm", "cell": {"a": 5.159, "b": 7.242, "c": 15.481}, "sites": [["La", "2a", 0, 0, 0], ["Y", "2d", 0.5, 0, 0.5], ["Y", "4i", 0, 0, 0.3306], ["Y", "4j", 0.5, 0, 0.161], ["Al", "4h", 0, 0.2307, 0.5], ["Al", "8l", 0, 0.2594, 0.1711]]}}, "notes_on_the_results": {"notes": ["The relaxed crystal is itself among the listed phases, one from Alexandria.", "No lower state came from starting with parallel spins."]}, "run_times": {"relaxation_and_ground_state": ["The learned potential PET-MAD, first guess at the structure, which DFT may not use (12 atoms): 10 s on 4 vCPUs (AMD EPYC).", "r²SCAN single point, 4 runs (12 atoms): from 8 s (135 k-points, light settings) to 19 s (135 k-points, spin-polarised, light settings) on 4 vCPUs (AMD EPYC), summing to 62 s.", "r²SCAN single point (12 atoms, 320 k-points): 10 s on 16 vCPUs (AMD EPYC).", "r²SCAN relaxation (12 atoms, 135 k-points, 4 steps): 10 s on 16 vCPUs (AMD EPYC).", "r²SCAN single point with band energies (12 atoms, 160 k-points, bands at 162 k-points): 19 s on 16 vCPUs (AMD EPYC).", "Together these used 15 vCPU-minutes."]}}